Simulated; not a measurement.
{"formula": "NaAt", "space_group": "Fm-3m", "property": "band gap under pressure", "method": {"name": "r²SCAN+rVV10, from cells of slightly less and more volume with the shape and atoms relaxed, at 0 K", "program": "dft", "known_error": "In our tests of r²SCAN on nine mostly stiff crystals without moments, the gap's dE/d ln V was on average 1.0 eV from the measured one and its dE/dP 7 meV per GPa, though a soft crystal's error per GPa can be many times that."}, "notes": ["The slopes leave out spin–orbit coupling, which can change them.", "The remaining notes are on the crystal's structure and ground state.", "Nearly all the compounds of At from which the hull is built are copies of like elements' compounds, so a missing competing phase is likelier than usual.", "Spin–orbit coupling, left out unless a result names it, is strong in At. In our r²SCAN tests it raised four astatides' formation energies by 0.2 eV per At atom, lowered KAtF₄'s by as much, and narrowed the astatides' gaps by up to 0.9 eV.", "The gap in r²SCAN+rVV10 is typically 20 to 30% too narrow, by our tests.", "With spin–orbit coupling a gap in r²SCAN+rVV10 is usually too narrow, so it needn't be nearer the real one than the gap without."], "structure": {"cell": {"a": 6.586}, "sites": [["Na", "4a", 0, 0, 0], ["At", "4b", 0.5, 0.5, 0.5]], "relaxed_in": "r²SCAN+rVV10", "starting_structure": "a guess, made by putting other elements into another crystal's structure, with its cell estimated from like compounds, by learned potentials and a fit to DFT's volumes"}, "values": {"gap_slope_with_pressure_meV_per_GPa": 108, "gap_slope_with_log_volume_eV": -1.85, "least_direct_gap_slope_with_log_volume_eV": -1.85, "hydrostatic_bulk_modulus_GPa": 17.1}, "ground_state": {"method": "r²SCAN+rVV10", "program": "dft", "energy_above_hull_meV_per_atom": 0, "band_gap_eV": 3.18, "band_gap_with_spin_orbit_eV": 2.29, "magnetic_order": "none"}, "notes_on_the_results": {"notes": ["With 2% less and more volume (steps of 0.02 in ln V), and the shape and atoms relaxed, the pressure changes by +0.36 and −0.33 GPa, which is a bulk modulus of 17.1 GPa.", "The r²SCAN+rVV10 gap changes by +38 meV when squeezed and by −36 meV when stretched, so dE/d ln V is −1.85 eV and dE/dP is 108.1 meV per GPa.", "The gap stays direct, so the least direct gap has nearly the same slope."]}, "run_times": {"this_property": ["r²SCAN+rVV10 relaxation in a fixed cell, 3 runs (2 atoms, 8×8×8 k-mesh, 1 step): 9 s each on 4 vCPUs (Intel Xeon), summing to 27 s.", "r²SCAN+rVV10 single point with band energies, 3 runs (2 atoms, 5×5×5 k-mesh): from 5 s to 6 s (both of those: bands at 32 k-points) on 4 vCPUs (Intel Xeon), summing to 16 s.", "Together these used 2.9 vCPU-minutes."]}}